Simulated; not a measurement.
{"formula": "MgAl4", "space_group": "Immm", "property": "relaxed structure and formation energy", "method": {"name": "r²SCAN", "program": "dft", "known_error": "On alloys and other crystals with few anions or none in our tests, it missed measured formation enthalpies by 0.05 eV per atom and volumes by 1.5% on average. Its competing phases and elements may have used any of our builds. Put on one zero, their energies agreed within 0.13 meV per atom in nine of ten, but about one magnetic run in fifty ended in another state."}, "notes": ["A learned potential took the relaxation's first steps, and DFT finished it. No distortion of lower symmetry was looked for, except any that an order of spins or orbitals brings, so the crystal may be unstable against one.", "The hull is built from a list of measured and predicted phases of these elements, in the same method. Most of those were relaxed by a learned potential and then loosely by DFT, which in a few left the potential's cell as it was.", "The states at the Fermi level are averaged over about 0.1 eV.", "A label such as Al1 counts that element's sites, in the structure's order.", "The formation energy is relative to hcp Mg and fcc Al."], "values": {"formation_energy_eV_per_atom": 0.024, "energy_above_hull_meV_per_atom": 32, "cohesive_energy_eV_per_atom": 3.19, "band_gap_eV": 0.0, "states_at_fermi_level_per_eV_per_atom": 0.38, "unenhanced_sommerfeld_coefficient_mJ_per_K2_per_mol_of_atoms": 0.9, "density_g_per_cm3": 2.57, "volume_Å3_per_atom": 17.1, "magnetic_order": "none", "dimensions_of_bonding": 3, "is_polar": false, "nearest_neighbours_Å": {"Al–Al": 2.81, "Mg–Mg": 2.89}, "neighbours": {"Mg": "2 Mg at 2.89 Å and 10 Al (2 at 2.93 and 8 at 2.94 Å) [cuboctahedron]", "Al1": "11 Al at 2.81 to 2.89 Å and 1 Mg at 2.93 Å [cuboctahedron]", "Al2": "8 Al at 2.81 to 3.12 Å and 4 Mg at 2.94 Å [cuboctahedron]"}, "lowest_mixture_of_other_formulas": [{"formula": "MgAl2", "space_group": "P6_3/mmc", "share_of_atoms": 0.6, "formation_energy_eV_per_atom": -0.012, "structure_is_from": "the Materials Project"}, {"formula": "Al", "share_of_atoms": 0.4}], "energy_above_that_mixture_meV_per_atom": 32}, "structure": {"cell": {"a": 2.886, "b": 4.063, "c": 14.586}, "sites": [["Mg", "2a", 0, 0, 0], ["Al", "4i", 0, 0, 0.2008], ["Al", "4i", 0, 0, 0.3932]], "relaxed_in": "r²SCAN", "before_relaxation": {"source": "a calculated one from the Alexandria database", "space_group": "Immm", "cell": {"a": 2.851, "b": 4.137, "c": 14.906}, "sites": [["Mg", "2a", 0, 0, 0], ["Al", "4i", 0, 0, 0.2009], ["Al", "4i", 0, 0, 0.3932]]}}, "notes_on_the_results": {"notes": ["Another structure of this formula, one from Alexandria in space group I4/m, lies 2 meV per atom below the crystal, which counts as a tie, and has nearly the same volume.", "No moments survive from a start with parallel spins."]}, "run_times": {"relaxation_and_ground_state": ["The learned potential PET-MAD, first guess at the structure, which DFT may not use (5 atoms): 15 s on 4 vCPUs (AMD EPYC).", "r²SCAN single point, 4 runs (5 atoms): from 6 s (120 k-points, spin-polarised) to 10 s (1,200 k-points) on 4 vCPUs (AMD EPYC), summing to 32 s.", "r²SCAN relaxation (5 atoms, 480 k-points, 7 steps): 11 s on 4 vCPUs (AMD EPYC).", "r²SCAN relaxation (5 atoms, 1,200 k-points, 9 steps): 10 s on 16 vCPUs (AMD EPYC).", "r²SCAN single point with band energies (5 atoms, 560 k-points, bands at 420 k-points): 12 s on 4 vCPUs (AMD EPYC).", "Together these used 7.3 vCPU-minutes."]}}